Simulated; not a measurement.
{"formula": "NaCeMo2O8", "space_group": "I-4", "property": "refractive index and optical absorption", "method": {"name": "r²SCAN+U by independent particles, moved to HSE06's gap, without excitons, local fields, phonons or spin–orbit coupling", "program": "dft", "known_error": "We have no test on magnets, and in our tests on 54 other crystals with direct gaps over 1.2 eV, it missed the refractive index measured below the gap by 3% on average."}, "notes": ["Spin–orbit coupling, which is left out, splits a partly filled f shell, and may change the gap and this spectrum markedly.", "The onsets share the error of HSE06's gap. We have no test on such magnets, and in our tests on 44 magnetic insulators of 3d metals HSE06 missed the measured gap by 0.7 eV on average.", "Coordinates of k are in the reciprocal axes of the conventional cell.", "The remaining notes are on the crystal's structure and ground state.", "In our tests on UO₂, CeO₂ and CeF₃, the gap in r²SCAN+U was about 1 to 3 eV too narrow (against the measured gaps in Chen and Kaltsoyannis, J. Phys. Chem. C 126, 11426, 2022; Lukens et al., Chemical Science, 2023; and Itoh et al., Journal of Luminescence, 2009).", "r²SCAN+U can choose the wrong magnetic order, or give one to a crystal that really has none."], "caution": "Some of these results are doubtful; see the notes after them.", "values": {"refractive_index_at_long_wavelengths": 2.03, "electronic_permittivity": 4.12, "refractive_index_at_589_nm": 2.08, "refractive_index_at_589_nm_by_polarisation": {"across c": 2.1, "along c": 2.05}, "birefringence_at_long_wavelengths": 0.047, "birefringence_at_589_nm": 0.048, "abbe_number": 25, "onset_of_direct_absorption_at_1_per_μm_eV": 2.95, "onset_above_band_gap_eV": 0.13, "onset_of_direct_absorption_at_10_per_μm_eV": 5.77, "direct_absorption_at_589_nm_per_μm": 0, "efficiency_of_an_ideal_solar_cell_0.5_μm_thick_by_direct_absorption_percent": 4.6}, "structure": {"cell": {"a": 5.317, "c": 11.545}, "sites": [["Na", "2a", 0, 0, 0], ["Ce", "2c", 0, 0.5, 0.25], ["Mo", "2b", 0, 0, 0.5], ["Mo", "2d", 0, 0.5, 0.75], ["O", "8g", 0.1437, 0.2362, 0.4137], ["O", "8g", 0.1501, 0.7397, 0.832]], "relaxed_in": "r²SCAN+U (U = 1 eV on Ce and 2.7 eV on Mo)", "starting_structure": "a calculated one from the Materials Project"}, "ground_state": {"method": "r²SCAN+U", "program": "dft", "energy_above_hull_meV_per_atom": 0, "magnetic_order": "ferromagnetic", "kind_of_order_is_decided_in_this_method": false}, "notes_on_the_results": {"notes": ["Every transition is moved up by 1.52 eV, which makes the least direct gap 2.82 eV, as in HSE06. That is also its band gap, to within 0.02 eV.", "The transition across r²SCAN+U's least direct gap, at a point near k = (0, 0, 0.75), is weak: its Kane energy 2|p|²/m is 0.01 eV, as a mean over polarisations (0.00 across c and 0.03 along c). The first transition at that point whose mean Kane energy is 1 eV or more lies 2.88 eV higher.", "Some polarisation reaches 1 per μm at 2.85 eV, and at 2.95 eV all of them do, a spread of 0.10 eV. By axis, it is first reached at 2.95 eV across c and 2.85 eV along c. In between, the strongest absorption falls back to 1.2 per μm, at 2.94 eV.", "Up to 10 eV, the mean ε₂, smoothed by 0.1 eV, has peaks of 0.29 at 3.5 eV and 7.2 at 6.4 eV.", "Sunlight (AM1.5G) offers 3.0 mA/cm² above the band gap of 2.81 eV, of which a film 500 nm thick on a mirror, with no reflection at its front, absorbs 2.0. With only the radiative loss of a perfect absorber with that gap, a film's efficiency would be 4.6%. That is as uncertain as the absorption near the edge.", "The shift exceeds the gap that it corrects, so the strength of the absorption near the edge is uncertain. Where that absorption is strong, the index is uncertain too, even at long wavelengths. In a magnet one shift for all transitions is crude, and those within an ion's own shell, which colour many such crystals, are missing. r²SCAN+U misplaces the f levels of Ce, so the transitions from or to them are unreliable.", "The remaining notes are on the crystal's structure and ground state.", "The magnetic order is undecided, since the lowest states are too close to rank with confidence."]}, "run_times": {"this_property": ["HSE06 single point with band energies (12 atoms, 4×4×4 k-mesh, bands at 1 k-point, spin-polarised): 5.2 min on 16 vCPUs (Intel Xeon).", "r²SCAN+U single point with independent-particle optics (12 atoms, 256 k-points, 58 empty bands, k·p interpolation between the k-points, spin-polarised): 10 min on 4 vCPUs (Intel Xeon).", "r²SCAN+U single point with independent-particle optics (12 atoms, 256 k-points, 1 k-point for the optics, 38 empty bands, spin-polarised): 38 s on 16 vCPUs (AMD EPYC).", "Together these used 2.2 vCPU-hours."]}}